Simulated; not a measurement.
{"formula": "Bi2CdO4", "space_group": "I4_1/amd", "property": "band gap under pressure", "method": {"name": "r²SCAN, from cells of slightly less and more volume with the shape and atoms relaxed, at 0 K", "program": "dft", "known_error": "In our tests of r²SCAN on nine mostly stiff crystals without moments, the gap's dE/d ln V was on average 1.0 eV from the measured one and its dE/dP 7 meV per GPa, though a soft crystal's error per GPa can be many times that."}, "notes": ["The slopes leave out spin–orbit coupling, which can change them."], "structure": {"origin_choice": 2, "cell": {"a": 14.577, "c": 9.331}, "sites": [["Bi", "16g", 0.1581, 0.4081, 0.875], ["Bi", "16h", 0, 0.1107, 0.2231], ["Cd", "16f", 0.3907, 0, 0], ["O", "16g", 0.3945, 0.6445, 0.875], ["O", "16h", 0, 0.0178, 0.6848], ["O", "32i", 0.1559, 0.052, 0.1179]], "relaxed_in": "r²SCAN", "starting_structure": "a measured one from the Crystallography Open Database"}, "values": {"gap_slope_with_pressure_meV_per_GPa": -72.3, "gap_slope_with_log_volume_eV": 2.36, "least_direct_gap_slope_with_log_volume_eV": 2.24, "hydrostatic_bulk_modulus_GPa": 32.7}, "ground_state": {"method": "r²SCAN", "program": "dft", "energy_above_hull_meV_per_atom": 0, "band_gap_eV": 3.32, "band_gap_with_spin_orbit_eV": 3.24, "magnetic_order": "none"}, "notes_on_the_results": {"notes": ["With 2% less and more volume (steps of 0.02 in ln V), and the shape and atoms relaxed, the pressure changes by +0.70 and −0.61 GPa, which is a bulk modulus of 32.7 GPa. Each 1% of volume changes a by 0.41% and c by 0.18%.", "The r²SCAN gap changes by −48 meV when squeezed and by +47 meV when stretched, so dE/d ln V is 2.36 eV and dE/dP is −72.3 meV per GPa.", "The least direct gap changes by −45 meV when squeezed and by +44 meV when stretched, so its dE/d ln V is 2.24 eV and its dE/dP is −68.6 meV per GPa.", "The remaining notes are on the crystal's structure and ground state.", "Without spin–orbit coupling, a wide gap in r²SCAN of an oxide of Bi is typically within about 10% of the measured edge of absorption."]}, "run_times": {"this_property": ["r²SCAN relaxation in a fixed cell, 5 runs (56 atoms, 45 k-points): from 37 s (3 steps) to 2.1 min (5 steps) on 16 vCPUs (Intel Xeon), summing to 5.9 min.", "r²SCAN single point with band energies, 3 runs (56 atoms, 3×3×3 k-mesh): from 34 s (bands at 29 k-points) to 41 s (bands at 15 k-points) on 16 vCPUs (Intel Xeon), summing to 1.9 min.", "Together these used 2.1 vCPU-hours."]}}